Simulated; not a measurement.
{"formula": "C8H9F8N4NiSb", "space_group": "P4/nmm", "property": "lattice thermal conductivity", "of": {"temperature_K": 300}, "method": {"name": "the phonons' Boltzmann equation with three-phonon, four-phonon and isotope scattering but none by spins, and wave-like tunnelling between branches, on forces from r²SCAN+rVV10", "program": "The DFT code, phono3py 4.13 and FourPhonon 1.3, with our own scripts for the force constants", "known_error": "In our tests near 300 K, some in PBEsol, crystals that were too anharmonic for this method or had imaginary modes came out at 0.3 to 4 times the measured value."}, "notes": ["The forces are those of the antiferromagnetic state that was calculated, at 0 K. Heat that the spins carry is left out, and so is their scattering of phonons. That scattering would lower the lattice's part, above all where the spins are disordered. In our test at 300 K, MnF₂, MnO and MnTe, and NiO and Fe₂O₃ with a U, came out at 0.7 to 1.4 times their measured conductivities, but Cr₂O₃ at 3.4 times.", "An element's sites are numbered in the order in which the structure lists them.", "Wavevectors q are in the reciprocal axes of the conventional cell.", "The values leave out spin–orbit coupling.", "The remaining notes are on the crystal's structure and ground state.", "Without a U, the gap in r²SCAN+rVV10 of a compound with moments on an open d shell can be several times too narrow.", "r²SCAN+rVV10 can choose the wrong magnetic order, or give one to a crystal that really has none."], "caution": "Some of these results are doubtful; see the notes after them.", "structure": {"origin_choice": 2, "cell": {"a": 9.774, "c": 6.394}, "sites": [["Ni", "2a", 0.75, 0.25, 0], ["Sb", "2c", 0.25, 0.25, 0.4042], ["C", "16k", 0.0254, 0.5747, 0.1702], ["N", "8g", 0.1003, 0.8997, 0], ["H", "2b", 0.75, 0.25, 0.5], ["H", "16k", 0.0463, 0.6338, 0.3092], ["F", "2c", 0.25, 0.25, 0.1102], ["F", "2c", 0.25, 0.25, 0.699], ["F", "4f", 0.75, 0.25, 0.3227], ["F", "8i", 0.25, 0.0554, 0.4073]], "relaxed_in": "r²SCAN+rVV10", "starting_structure": "a measured one from the Crystallography Open Database"}, "values": {"conductivity_W_per_m_K": null}, "ground_state": {"method": "r²SCAN+rVV10", "program": "dft", "energy_above_hull_meV_per_atom": 199, "magnetic_order": "antiferromagnetic"}, "notes_on_the_results": {"notes": ["The conductivity isn't settled, since the calculation gives its phonons a mean width of 12.9% of their frequencies, which is too wide for the method, whose limit is 8%. That width may be the method's error, since the crystal has stiff bonds, with phonons up to 3244 cm⁻¹, and where such bonds swing, as in a molecular ion, this method can overstate four-phonon scattering. Without four-phonon scattering, whose calculated rates are unsure once they are so high, the mean width would be 3.2%. The fitted force constants give no imaginary phonon.", "The solution itself came to 1.05 W/(m K), as a mean over directions. That and the figures below may be far off, and count as no values. In our tests, crystals that were too anharmonic mostly came out at 0.4 to 0.9 times their measured conductivities, but CuI at 4 times. The force constants were fitted to the forces in 12 randomly displaced supercells, with Born charges found by perturbation theory with PBEsol+U, on the crystal as relaxed in that, with a U of 6.2 eV on Ni.", "By direction, the solution came to 1.14 W/(m K) in the plane of a and b, and 0.87 along c.", "The heat capacity is 2.05 MJ/(m³ K). In displacements as large as classical thermal motion's, the cubic forces are 14% of the harmonic ones. The strongest bonds set that figure, which says little of a loosely held atom. Over all the modes, most of which carry little heat, the phonons' widths are on average 12.9% of their frequencies, and would be 3.2% without four-phonon scattering. Four-phonon collisions make 33% of the scattering of those that carry the heat.", "Half of the heat is carried by phonons below 209 cm⁻¹, and nine tenths below 661, in a spectrum that reaches 3244 and whose widest gap runs from 1663 to 3220. Half is carried by free paths of over 1.6 nm, in modes that hold 5.6% of the heat capacity. Half is carried by phonons that are faster than 1.7 km/s, and half by those that live longer than 0.95 ps. These medians follow whichever modes still carry the heat, so more scattering can raise them.", "By frequency, in steps of 100 cm⁻¹ from zero, the shares of the heat are 30, 18, 23, 4, 12, 2 and 7%, with 4% above 700. By branch, counted from the lowest at each wavevector, the first 6 carry 5, 3, 0, 1, 1 and 0%, and the other 180 together 91%.", "These are the 8 modes with the largest shares of the heat on this mesh of 63 wavevectors, each with its number of equivalent wavevectors, its frequency, speed and lifetime, and their joint share: branch 16 at q = (1/3, 0, 1/7), ×8, 87 cm⁻¹, 4.1 km/s, 1.1 ps, 4.0%; branch 16 at q = (1/3, 0, 0), ×4, 89 cm⁻¹, 4.0 km/s, 1.8 ps, 3.3%; branch 75 at q = (1/3, 1/3, 1/7), ×8, 476 cm⁻¹, 1.9 km/s, 4.3 ps, 2.4%; branch 75 at q = (1/3, 0, 1/7), ×8, 467 cm⁻¹, 1.7 km/s, 4.4 ps, 1.9%; branch 75 at q = (1/3, 0, 2/7), ×8, 468 cm⁻¹, 1.7 km/s, 4.2 ps, 1.8%; branch 1 at q = (1/3, 0, 0), ×4, 15 cm⁻¹, 1.7 km/s, 2.6 ps, 1.7%; branch 1 at q = (1/3, 1/3, 1/7), ×8, 24 cm⁻¹, 1.3 km/s, 2.9 ps, 1.6%; branch 50 at q = (1/3, 1/3, 2/7), ×8, 247 cm⁻¹, 2.2 km/s, 1.6 ps, 1.6%. The modes nearest Γ also stand for the longer waves that the mesh misses, so their shares, and those of the lowest frequencies, depend on the mesh. The four-phonon rates are sampled at random, so the lifetime and share of a mode that is scattered mostly that way can be far off.", "It would be 50% higher without four-phonon scattering, 2% higher with one isotope of each element, and the same by relaxation times, which treat every collision as resisting the flow. Tunnelling between modes gives 60% of it, or 0.63 W/(m K), which is left out of the shares of the heat above. In grains of 100 nm, whose walls scatter every phonon, it is 1.04 W/(m K), or 99% as much. That includes 0.63 W/(m K) of tunnelling, which was calculated again with the walls' scattering added to the modes' widths. Of the heat in those grains, tunnelling aside, half is carried below 209 cm⁻¹ and nine tenths below 661, and the lowest three branches carry 8%. With tunnelling, the conductivity within such a grain is 1.13 W/(m K) along a, 1.13 along b and 0.87 along c. Tunnelling isn't calculated again for the mean values without four-phonon scattering and with one isotope of each element, but is held at 0.63 W/(m K).", "By the fitted force constants, the lowest optical mode at Γ is 41 cm⁻¹, with 85% of its kinetic energy on F (37% on F4 and 34% on F1); and the lowest mode of the waves that double the cell, at X, is 25 cm⁻¹, moving the atoms mostly along c, with 47% of its kinetic energy on F (21% on F4 and 12% on F1), 18% on Sb and 15% on C. Under 40 cm⁻¹ the fit can be off by tens of cm⁻¹, and can hide a weak instability. A mode can be low because its atoms are heavy, so these shares needn't show which atom is held most loosely.", "At 300 K its phonons are strongly damped. Heat then also shifts their frequencies, which is left out, and can change the value by a third or more. The widths and the four-phonon share may be too high, and the conductivity too low, since the crystal has stiff bonds, with phonons up to 3244 cm⁻¹, and where such bonds swing, as in a molecular ion, this method can overstate four-phonon scattering. Hydrogen's zero-point motion is large, and its effect on the force constants is left out. In our test, r²SCAN gave LiH 1.5 times its measured conductivity, and NaH 3 times a pressed pellet's.", "In its harmonic spectrum, by frozen waves, a mode at Γ or on the zone's boundary is too soft, beside the calculation's noise, to be sure of its frequency or that it's real."]}, "run_times": {"this_property": ["Drawing of randomly displaced supercells: 18 s on 4 vCPUs (AMD EPYC).", "r²SCAN+rVV10 single point, 16 runs (spin-polarised): from 48 s (372 atoms, 1 k-point) to 4.3 min (620 atoms, 2 k-points) on 16 vCPUs (AMD EPYC), summing to 41 min.", "PBEsol+U single point (124 atoms, 8 k-points, spin-polarised): 19 s on 16 vCPUs (AMD EPYC).", "PBEsol+U relaxation, 2 runs (124 atoms, spin-polarised): 47 s (36 k-points, 2 steps) and 50 s (8 k-points, 10 steps) on 16 vCPUs (AMD EPYC).", "PBEsol+U single point with band energies, 2 runs (124 atoms, 36 k-points, spin-polarised): 53 s (bands at 15 k-points) and 1.7 min (bands at 31 k-points) on 16 vCPUs (AMD EPYC).", "PBEsol+U DFPT permittivity and Born charges with their ground state (124 atoms, 18 k-points, further k-points of its own for the field's response, spin-polarised): 2.6 min on 16 vCPUs (AMD EPYC).", "phono3py and FourPhonon, phonon Boltzmann transport with three-phonon scattering and randomly sampled four-phonon processes, after a fit of force constants to given forces (62 atoms, 63 three-phonon q-points): 7.6 min on 16 vCPUs (AMD EPYC).", "Together these used 15 vCPU-hours."]}}